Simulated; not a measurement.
{"material": "A free film of rutile (P4₂/mnm) GeO2 with (110) faces, 4 layers of cations thick, in a 2×1 cell, at its crystal's own lattice, with 2 × (HCl taken up) on each face of the cell", "series": ["A free film of a compound in the phase rutile (P4₂/mnm) with (110) faces, 4 layers of cations thick, in a 2×1 cell, at its crystal's own lattice, with 2 × (HCl taken up) on each face of the cell. What changes is the compound.", "A free film of rutile (P4₂/mnm) GeO2 with (110) faces, 4 layers of cations thick, in a 2×1 cell, at its crystal's own lattice, with both faces ended alike. What changes is the ending."], "method": "Plane-wave PAW DFT in VASP 6.6.1, with static nuclei and a 600 eV cutoff, on a neutral periodic film of Ge16O32Cl4H4 with 14 Å of vacuum and a dipole correction. It was cut from the crystal's r²SCAN+rVV10 structure (indexed on a cell of 4.404, 4.404 and 2.875 Å at 90.0°, 90.0° and 90.0°), with a face of 5.749 × 6.228 Å at 90.0°. Energies are on a 3×3 k-mesh. Levels are on a 3×4 one with Γ, which can miss a band's edge, and so are HSE06's energies, as differences from r²SCAN+rVV10's. One-shot HSE06 is HSE06's energy and levels on r²SCAN+rVV10's orbitals, without self-consistency. There is no vibrational energy, substrate or electrode. The learned potential PET-MAD, with an electrostatic term of ours, relaxed 483 arrangements of a face on 1 cut of the crystal, with the inside held, and then 48 whole films. It also relaxed 4 starts made from the forms that like films take at another thickness or strain, in a smaller cell or in a like compound. This film comes from such a start. With steps from PET-MAD, r²SCAN+rVV10 relaxed 4 structures, and this is the lowest that keeps the phase. The others ended +0.12, +0.23 and +0.27 eV from it. No larger cell was searched, and no other phase unless this film or a like one fell into it. Its cations were cut only as they can be in the face's smallest cell. Every atom was free, with no symmetry. The other functionals' values are single points on that structure and on its crystal's. By our own marks, a film keeps its phase if at most a twentieth of its middle layers' bonds break, as few are new, and as vectors they lie within 0.35 Å of the crystal's on average. A bond that moves by over 1.2 Å counts as broken.", "known_errors": ["We have no measured energy for this sort of ending.", "The crystals' ionisation energies in HSE06, one-shot or self-consistent, against 9 from photoemission on oxides and GaN: 7% off on average (our mark is 10%), and 3 are too large in size; the changes between them are 71% off (mark 50%), and 24 of 27 go the right way. This missed our marks.", "A search with twice the effort, from another seed, found a lower form, by over 0.02 J/m², in 3 of 34 films with an ending or moved ions that keep their phase. The largest gain was 0.09 J/m², or 8% of their mean surface energy.", "The records give the forms so found, but a film with no such start may have missed as much.", "With hydrogen on the faces, the levels depend on which of several nearly tied arrangements is lowest. In 33 of our first 94 watered films with several forms, those within 0.1 eV of each other differed by over 0.5 eV in the vacuum's step, and by up to 1.9 eV, or 30% of an ionisation energy.", "In PBEsol, Quantum ESPRESSO's energies for each area differ from VASP's by 1.1% on average, in 82 of our bare films.", "On average over the 15 of our bare GeO2 films that had both, one-shot HSE06 differs from self-consistent HSE06 by 0.5% in the energy for each area, +0.01 eV (+0.1%) in the ionisation energy and -0.02 eV (-0.6%) in the gap."], "thickness_at_the_crystal's_density_nm": 1.25, "r²SCAN+rVV10_phase": "Of the 60 bonds that its middle has as cut, it has broken 0, and it has made 0 new. As vectors they lie 0.03 Å from the crystal's. The coordination there is 6.0. So it keeps its phase.", "energies": {"about": "The film's energy over that of its crystal and the gases, for the area of its two faces, so it's their mean. The cell takes up 4 HCl, as free molecules at 0 K.", "surface_energy_J_per_m2": {"r²SCAN+rVV10": 0.186, "r²SCAN": 0.135, "PBEsol": -0.027, "LDA": -0.172, "one-shot HSE06": 0.145}, "the_compound's_usual_phase": "rutile (P4₂/mnm)", "the_film's_energy_over_that_phase's_crystal_and_the_gases_meV_per_cation": {"r²SCAN+rVV10": 52.0, "r²SCAN": 37.6, "PBEsol": -7.6, "LDA": -48.1, "one-shot HSE06": 40.5}, "coverage": "5.59 × (HCl taken up) per nm²", "energy_of_the_change_from_the_bare_film_eV": {"for": "each (HCl taken up)", "r²SCAN+rVV10": -1.382, "r²SCAN": -1.143, "PBEsol": -1.147, "LDA": -1.619, "one-shot HSE06": -0.986, "methods_agree_on_the_sign": "yes"}}, "r²SCAN+rVV10_stress": {"about": "The film's stress beyond its crystal's, as the mean of its two faces. It's positive where a face would shrink, and x is along the cell's first axis.", "surface_stress_N_per_m": {"xx": -3.19, "yy": 0.29, "xy": 0.0}}, "levels_eV": {"the_top's_vacuum_over_the_bottom's": {"r²SCAN+rVV10": -0.01, "r²SCAN": -0.01, "PBEsol": -0.01, "LDA": -0.01}, "about_the_edges": "Against the vacuum beside each face. The film's own edges are its last filled and first empty levels, wherever in the film they lie. The crystal's edges are those of the bulk, placed by the mean potential at the middle layers' cations, so they leave out surface states and confinement.", "the_film's_own_edges": {"r²SCAN+rVV10": {"top": {"ionisation_energy": 6.28, "electron_affinity": 5.14}, "bottom": {"ionisation_energy": 6.29, "electron_affinity": 5.15}, "gap": 1.14}, "one-shot HSE06": {"top": {"ionisation_energy": 6.96, "electron_affinity": 4.83}, "bottom": {"ionisation_energy": 6.96, "electron_affinity": 4.84}, "gap": 2.12}}, "the_crystal's_edges": {"r²SCAN+rVV10": {"top": {"ionisation_energy": 7.88, "electron_affinity": 5.41}, "bottom": {"ionisation_energy": 7.88, "electron_affinity": 5.42}, "gap": 2.46}, "one-shot HSE06": {"top": {"ionisation_energy": 8.77, "electron_affinity": 5.09}, "bottom": {"ionisation_energy": 8.78, "electron_affinity": 5.1}, "gap": 3.68}}, "change_in_the_crystal's_ionisation_energy_from_the_bare_film_as_the_faces'_mean": {"r²SCAN+rVV10": -0.66, "one-shot HSE06": -0.65, "methods_agree_on_the_sign": "yes"}}, "r²SCAN+rVV10_structure": {"about": "Coordinations are Hoppe's effective ones, with their weighted bond lengths. An anion's charge is Bader's, with its hydrogens'. A face's anions are those down to 1.2 Å under its outer layer of cations.", "space_group_within_0.05_A": "Pmna", "its_cut_leaves_two_like_faces": true, "the_crystal": {"coordination": 6.0, "bond_A": 1.887, "bader_charge_e": 2.6, "anions": ["8 O on 3 cations at 1.89 Å, -1.30 e"]}, "layers_of_cations_from_the_top": {"coordination": [6.0, 6.0, 6.0, 6.0], "bond_A": [1.929, 1.887, 1.887, 1.929], "bader_charge_e": [2.53, 2.59, 2.59, 2.53]}, "spacings_between_them_A": [3.121, 3.108, 3.121], "their_changes_from_the_crystal's_percent": [0.2, -0.2, 0.2], "each_face's_anions_and_any_foreign_ones_inside": {"top": ["2 Cl on 1 cation at 2.26 Å, -0.56 e", "4 O on 3 cations at 1.89 Å, -1.29 e", "2 OH on 2 cations at 1.92 Å, -0.62 e"], "bottom": ["2 Cl on 1 cation at 2.26 Å, -0.56 e", "4 O on 3 cations at 1.89 Å, -1.29 e", "2 OH on 2 cations at 1.92 Å, -0.62 e"]}, "cell_A": [[5.749, 0.0, 0.0], [0.0, 6.228, 0.0], [0.0, 0.0, 27.9]], "fractional_positions": {"Cl": "0.9999 0.5583 0.7497; 0.4999 0.4442 0.7497; 0.9997 0.9429 0.2503; 0.4997 0.0557 0.2503", "H": "0.9998 0.8702 0.7314; 0.4998 0.1319 0.7314; 0.9997 0.6304 0.2686; 0.4997 0.3686 0.2686", "O": "0.4998 0.9996 0.7111; 0.9998 0.0024 0.7111; 0.2444 0.3041 0.6666; 0.7553 0.3041 0.6666; 0.2552 0.6978 0.6665; 0.7444 0.6978 0.6665; 0.4998 0.0040 0.6231; 0.9998 0.9980 0.6230; 0.9998 0.5030 0.6001; 0.4998 0.4978 0.6001; 0.7491 0.8063 0.5555; 0.2505 0.8063 0.5555; 0.7505 0.1945 0.5554; 0.2491 0.1945 0.5554; 0.4998 0.5000 0.5133; 0.9998 0.5010 0.5133; 0.4998 0.0003 0.4867; 0.9998 0.9993 0.4867; 0.2491 0.3058 0.4446; 0.7505 0.3058 0.4446; 0.2505 0.6940 0.4445; 0.7491 0.6940 0.4445; 0.9998 0.9974 0.3999; 0.4998 0.0024 0.3999; 0.9998 0.5024 0.3769; 0.4998 0.4965 0.3769; 0.2551 0.8026 0.3335; 0.7444 0.8026 0.3335; 0.2444 0.1964 0.3334; 0.7551 0.1964 0.3334; 0.9997 0.4982 0.2889; 0.4997 0.5009 0.2889", "Ge": "0.9998 0.5043 0.6696; 0.4998 0.4976 0.6696; 0.2498 0.0009 0.6655; 0.7499 0.0009 0.6655; 0.2498 0.5003 0.5569; 0.7498 0.5003 0.5569; 0.4998 0.0009 0.5544; 0.9998 0.9998 0.5544; 0.4998 0.4994 0.4456; 0.9998 0.5005 0.4456; 0.7498 0.9999 0.4430; 0.2498 0.9999 0.4430; 0.7498 0.4995 0.3345; 0.2497 0.4995 0.3345; 0.9998 0.9963 0.3304; 0.4998 0.0028 0.3304"}}, "run_times": ["a crystal's r²SCAN+rVV10 relaxation in VASP, with steps from PET-MAD (6 atoms): 347 s on 16 vCPUs (AMD EPYC).", "a search of the faces with the learned potential PET-MAD, 5 runs (24 to 56 atoms): 70 to 270 s each on 16 vCPUs (AMD EPYC, Intel Xeon).", "a film's r²SCAN+rVV10 relaxation in VASP, with steps from PET-MAD (24 atoms): 463 s on 16 vCPUs (AMD EPYC).", "a film's r²SCAN+rVV10 relaxation in VASP, with steps from PET-MAD, 5 runs (56 atoms): 1,057 to 2,260 s each on 32 vCPUs (AMD EPYC, Intel Xeon).", "relaxations with the learned potential PET-MAD, 3 runs (56 atoms): 28 to 30 s each on 8 vCPUs (AMD EPYC, Intel Xeon).", "a film's single points in VASP, in r²SCAN+rVV10, r²SCAN, PBEsol and the LDA, with Bader's charges by critic2, 2 runs (24 to 56 atoms): 715 to 1,956 s each on 16 vCPUs (AMD EPYC, Intel Xeon).", "a film's one-shot HSE06 single point in VASP, after one in r²SCAN+rVV10 (56 atoms): 1,299 s on 32 vCPUs (AMD EPYC).", "a crystal's single points in VASP, in r²SCAN+rVV10, r²SCAN, PBEsol and the LDA, with Bader's charges by critic2, 2 runs (6 to 12 atoms): 170 to 456 s each on 8 vCPUs (AMD EPYC, Intel Xeon).", "a crystal's one-shot HSE06 single point in VASP, after one in r²SCAN+rVV10, 3 runs (6 to 12 atoms): 287 to 627 s each on 16 vCPUs (AMD EPYC, Intel Xeon).", "a crystal's single points in VASP, in r²SCAN+rVV10, r²SCAN, PBEsol and the LDA, with Bader's charges by critic2 (6 atoms): 267 s on 16 vCPUs (AMD EPYC).", "a film's one-shot HSE06 single point in VASP, after one in r²SCAN+rVV10 (24 atoms): 902 s on 16 vCPUs (AMD EPYC).", "a molecule's r²SCAN+rVV10 relaxation in VASP, and its single points in the other functionals (2 atoms): 239 s on 16 vCPUs (AMD EPYC)."]}